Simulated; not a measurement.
{"formula": "AgScHfS4", "space_group": "Imma", "property": "Seebeck coefficient against doping and temperature", "of": {"carriers": "electrons"}, "method": {"name": "Boltzmann equation at a constant relaxation time, on HSE06's bands with spin–orbit coupling, as our own script fitted them to its levels and r²SCAN's", "program": "The DFT code and BoltzTraP2 26.3.1", "known_error": "In our tests on 16 doped crystals with gaps under 1 eV in r²SCAN, it missed 66 measured coefficients by 20 μV/K in the median, and nine in ten by under 70."}, "notes": ["BoltzTraP2 interpolated the bands from 164 k-points that symmetry leaves distinct, and misses further points near the edges by about 2 meV.", "Each mass is that of one parabolic band with as many electrons and the same conductivity or Seebeck coefficient.", "The values without an axis are for grains of all orientations side by side.", "While one sign of carrier conducts, the coefficient depends on how the relaxation time changes with energy, and not on its length. The second set of values has scattering in proportion to the density of states, which in doped crystals missed measurements by more, nearly always falling short, and sometimes had the wrong sign.", "Doping only moves the Fermi level in the static crystal's bands, which is crude at 10²¹ per cm³. Phonon drag and polarons are left out, and whether the crystal can be so doped or so heated isn't calculated.", "The remaining notes are on the crystal's structure and ground state.", "r²SCAN puts Cu's and Ag's filled d levels too high, so such a compound's gap is typically 0.6 to 1.1 eV too narrow, and can close."], "structure": {"cell": {"a": 7.532, "b": 7.59, "c": 10.718}, "sites": [["Ag", "4e", 0, 0.25, 0.6216], ["Sc", "4a", 0, 0, 0], ["Hf", "4c", 0.25, 0.25, 0.25], ["S", "8h", 0, 0.021, 0.2432], ["S", "8i", 0.2313, 0.25, 0.0139]], "relaxed_in": "r²SCAN", "starting_structure": "a calculated one from the Alexandria database"}, "values": {"net_doping_per_cm3": [1e+18, 1e+19, 1e+20, 1e+21], "seebeck_coefficient_microvolt_per_K": {"300 K": [-388, -203, -87, -44], "600 K": [-517, -325, -171, -81], "900 K": [-611, -416, -240, -113]}, "seebeck_coefficient_with_scattering_by_density_of_states_microvolt_per_K": {"300 K": [-322, -141, -18, -19], "600 K": [-420, -227, -67, -30], "900 K": [-490, -294, -119, -41]}, "seebeck_coefficient_by_axis_microvolt_per_K": {"a": {"300 K": [-396, -210, -88, -45], "600 K": [-523, -330, -173, -85], "900 K": [-616, -420, -243, -117]}, "b": {"300 K": [-385, -199, -79, -40], "600 K": [-506, -313, -158, -72], "900 K": [-594, -398, -223, -99]}, "c": {"300 K": [-379, -194, -100, -46], "600 K": [-527, -337, -192, -88], "900 K": [-632, -437, -262, -123]}}, "conductivity_over_relaxation_time_1e18_per_ohm_m_s": {"300 K": [0.065, 0.63, 5.4, 40], "600 K": [0.056, 0.56, 5.0, 39], "900 K": [0.049, 0.49, 4.6, 38]}, "conductivity_over_relaxation_time_by_axis_1e18_per_ohm_m_s": {"a": {"300 K": [0.085, 0.84, 7.7, 58], "600 K": [0.078, 0.77, 7.1, 57], "900 K": [0.07, 0.69, 6.6, 56]}, "b": {"300 K": [0.077, 0.75, 5.9, 37], "600 K": [0.063, 0.62, 5.3, 35], "900 K": [0.052, 0.51, 4.6, 33]}, "c": {"300 K": [0.033, 0.31, 2.5, 26], "600 K": [0.028, 0.28, 2.6, 25], "900 K": [0.027, 0.27, 2.6, 25]}}, "undoped_seebeck_coefficient_microvolt_per_K": {"900 K": -140}, "undoped_seebeck_coefficient_with_scattering_by_density_of_states_microvolt_per_K": {"900 K": -505}, "undoped_seebeck_coefficient_by_axis_microvolt_per_K": {"a": {"900 K": -186}, "b": {"900 K": -324}, "c": {"900 K": 180}}, "undoped_conductivity_over_relaxation_time_1e18_per_ohm_m_s": {"900 K": 0.00036}, "undoped_conductivity_over_relaxation_time_by_axis_1e18_per_ohm_m_s": {"a": {"900 K": 0.0005}, "b": {"900 K": 0.00033}, "c": {"900 K": 0.00026}}, "undoped_carriers_of_each_sign_per_cm3": {"900 K": 4300000000000000.0}, "fermi_level_above_the_conduction_band_bottom_eV": {"300 K": [-0.05, 0.02, 0.15, 0.38], "600 K": [-0.17, -0.04, 0.11, 0.37], "900 K": [-0.32, -0.14, 0.06, 0.35]}, "conductivity_mass_in_electron_masses": {"300 K": [0.43, 0.44, 0.53, 0.7], "600 K": [0.5, 0.51, 0.56, 0.72], "900 K": [0.57, 0.58, 0.61, 0.74]}, "seebeck_mass_in_electron_masses": {"300 K": [0.44, 0.46, 0.66, 1.5], "600 K": [0.6, 0.62, 0.8, 1.4], "900 K": [0.83, 0.84, 0.97, 1.4]}, "highest_power_factor_over_relaxation_time_1e10_W_per_m_K2_s": {"300 K": 7.8, "600 K": 26, "900 K": 48}, "doping_at_that_power_factor_per_cm3": {"300 K": 8e+20, "600 K": 9e+20, "900 K": 1e+21}, "seebeck_coefficient_at_that_power_factor_microvolt_per_K": {"300 K": -48, "600 K": -86, "900 K": -115}, "with_a_coefficient_of_at_least_100_microvolt_per_K": {"highest_power_factor_over_relaxation_time_1e10_W_per_m_K2_s": {"300 K": 3.5, "600 K": 25}, "doping_at_that_power_factor_per_cm3": {"300 K": 6e+19, "600 K": 6e+20}, "seebeck_coefficient_at_that_power_factor_microvolt_per_K": {"300 K": -101, "600 K": -100}}, "gap_of_these_bands_eV": 1.55}, "ground_state": {"method": "r²SCAN", "program": "dft", "energy_above_hull_meV_per_atom": 0, "magnetic_order": "none"}, "notes_on_the_results": {"notes": ["The bands are r²SCAN's, corrected by a fit to HSE06's own levels at 36 k-points. Near the edges the fit misses a point that is left out of it by about 2 meV, on average.", "The bands have a gap of 1.55 eV, against a gap of 0.97 eV in r²SCAN with spin–orbit coupling.", "Within 0.3 eV of their bottom, the conduction bands have minima at Γ (one valley), at Γ (one valley, 0.14 eV higher) and at Γ (one valley, 0.23 eV higher).", "The undoped values hang on the gap, and the coefficient above all on the assumption that electrons and holes have the same relaxation time. At 900 K they hold only for a perfect crystal, since a real one's defects can outnumber so few carriers. At 300 and 600 K the gap is too wide for the sums to give them.", "The highest power factor is sought among the dopings of 10¹⁷ to 10²¹ per cm³ that give the coefficient the carriers' own sign, and leave the Fermi level within 0.5 eV of the gap. At 300 and 600 K its coefficient is under 100 μV/K in size, so the carriers' own conduction of heat would leave a poor thermoelectric."]}, "run_times": {"this_property": ["r²SCAN+SOC single point with band energies, 7 runs (14 atoms, 72 k-points): from 12 s (bands at 4 k-points) to 40 s (bands at 60 k-points) on 16 vCPUs, summing to 2.9 min.", "Gaussian-process model of a hybrid's correction to the bands, 3 runs: 1 s each on 4 vCPUs (Intel Xeon), summing to 3 s.", "HSE06+SOC single point with band energies, 3 runs (14 atoms, 16 k-points, light settings): from 53 s to 3.4 min (both of those: bands at 9 k-points) on 32 vCPUs (AMD EPYC), summing to 6.2 min.", "BoltzTraP2, band interpolation and Boltzmann transport (14 atoms, 7 bands, 164 irreducible k-points): 3 s on 4 vCPUs (Intel Xeon).", "BoltzTraP2, band interpolation and search for valleys (14 atoms, 7 bands, 164 irreducible k-points): 3 s on 4 vCPUs (Intel Xeon).", "Together these used 4.1 vCPU-hours."]}}